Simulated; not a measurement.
{"series": "Core levels of the products of the adsorption of the hydrogen halides on bare Ge(100), with buckled dimers (p(2×2))", "what_changes": "the halogen", "about": "These values are gathered from the members' own records, and the series may have further members that aren't given here. A pair of members is compared in the methods that have both. The methods disagree on it if two put it in opposite orders, each by more than any stated margin, and it's otherwise too close to tell if one is within that margin. Signs are counted likewise. A percentage is null where the mean size is within the margin. Agreement between methods doesn't show that they're right.", "quantities": [{"quantity": "shift of the named atom's line from the free molecule's, in eV", "methods_and_checks": ["Plane-wave PAW DFT in VASP 6.6.1, as the difference of total energies with and without a core hole, corrected on a surface for the hole's periodic images. Each functional takes the same structure, which r²SCAN+rVV10 in our DFT code relaxed, mostly from a learned potential's proposal. Each element's binding energies are tied to one measured line, so the functionals' agreement on their size shows little, and it's their changes between members that test them. The runs have a frozen core, and on our test molecules r²SCAN's 2p shifts of Al, Si, P and S were on average 6 to 7% larger than all-electron PySCF's, by up to 0.6 eV, and some metals' were off by as large a share or more. A small shift whose initial- and final-state parts nearly cancel can be off by a larger one. A member with unlike atoms of an element gives the sort that its note names. Unless the quantity names an element, that atom can be of another element from one member to the next, as the one that binds comes first. Outside metals each face has its own zero, its vacuum level, so a change of binding energy between faces includes that of their potentials, and spectra wouldn't show it as it stands. Members can differ in their site and coverage, and their own records have the known errors."], "members": [{"member": "HCl", "note": "2p3/2 of Cl, bonded to Ge of the surface; counted from free HCl's Cl bonded to H", "r²SCAN": -4.3, "HSE06": -4.35, "PBEsol": -4.31}, {"member": "HBr", "note": "3d5/2 of Br, bonded to Ge of the surface; counted from free HBr's Br bonded to H; its sort is unchecked against measurements", "r²SCAN": -3.94, "HSE06": -3.98, "PBEsol": -3.94}, {"member": "HI", "note": "3d5/2 of I, bonded to Ge of the surface; counted from free HI's I bonded to H; its sort is unchecked against measurements", "r²SCAN": -3.59, "HSE06": -3.62, "PBEsol": -3.59}], "agreement": {"margin": 0.1, "all methods": {"on_each_member's_sign": {"agree": 3, "disagree": 0}, "on_each_pair's_order": {"agree": 3, "disagree": 0}}, "HSE06 against r²SCAN": {"on_each_member's_sign": {"agree": 3, "disagree": 0}, "on_each_pair's_order": {"agree": 3, "disagree": 0}, "mean_difference": -0.04, "mean_absolute_difference_as_percent_of_the_mean_size": 1.0, "mean_absolute_difference_in_changes_between_members_as_percent_of_their_mean_size": 2.8}, "PBEsol against r²SCAN": {"on_each_member's_sign": {"agree": 3, "disagree": 0}, "on_each_pair's_order": {"agree": 3, "disagree": 0}, "mean_difference": -0.00333, "mean_absolute_difference_as_percent_of_the_mean_size": 0.1, "mean_absolute_difference_in_changes_between_members_as_percent_of_their_mean_size": 1.4}}}, {"quantity": "shift from the substrate's own line, of a surface atom that the species has changed, in eV", "methods_and_checks": ["Plane-wave PAW DFT in VASP 6.6.1, as the difference of total energies with and without a core hole, corrected on a surface for the hole's periodic images. Each functional takes the same structure, which r²SCAN+rVV10 in our DFT code relaxed, mostly from a learned potential's proposal. Each element's binding energies are tied to one measured line, so the functionals' agreement on their size shows little, and it's their changes between members that test them. The runs have a frozen core, and on our test molecules r²SCAN's 2p shifts of Al, Si, P and S were on average 6 to 7% larger than all-electron PySCF's, by up to 0.6 eV, and some metals' were off by as large a share or more. A small shift whose initial- and final-state parts nearly cancel can be off by a larger one. A member with unlike atoms of an element gives the sort that its note names. Unless the quantity names an element, that atom can be of another element from one member to the next, as the one that binds comes first. Outside metals each face has its own zero, its vacuum level, so a change of binding energy between faces includes that of their potentials, and spectra wouldn't show it as it stands. Members can differ in their site and coverage, and their own records have the known errors."], "members": [{"member": "HCl", "note": "3d5/2 of surface Ge bonded to 3 Ge, and to Cl of the species", "r²SCAN": 0.44, "HSE06": 0.46, "PBEsol": 0.39}, {"member": "HBr", "note": "3d5/2 of surface Ge bonded to 3 Ge, and to Br of the species; its sort is unchecked against measurements", "r²SCAN": 0.37, "HSE06": 0.4, "PBEsol": 0.34}, {"member": "HI", "note": "3d5/2 of surface Ge bonded to 3 Ge, and to I of the species; its sort is unchecked against measurements", "r²SCAN": 0.3, "HSE06": 0.33, "PBEsol": 0.29}], "agreement": {"margin": 0.1, "all methods": {"on_each_member's_sign": {"agree": 3, "disagree": 0}, "on_each_pair's_order": {"agree": 0, "disagree": 0, "too_close_to_tell": 3}}, "HSE06 against r²SCAN": {"on_each_member's_sign": {"agree": 3, "disagree": 0}, "on_each_pair's_order": {"agree": 1, "disagree": 0, "too_close_to_tell": 2}, "mean_difference": 0.0267, "mean_absolute_difference_as_percent_of_the_mean_size": 7.2, "mean_absolute_difference_in_changes_between_members_as_percent_of_their_mean_size": null}, "PBEsol against r²SCAN": {"on_each_member's_sign": {"agree": 3, "disagree": 0}, "on_each_pair's_order": {"agree": 0, "disagree": 0, "too_close_to_tell": 3}, "mean_difference": -0.03, "mean_absolute_difference_as_percent_of_the_mean_size": 8.1, "mean_absolute_difference_in_changes_between_members_as_percent_of_their_mean_size": null}}}]}